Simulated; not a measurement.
{"formula": "Sr2CoRuO6", "space_group": "C2/m", "property": "orbital make-up of the electronic states", "method": {"name": "r²SCAN+U (U = 2.3 eV on Co), with Löwdin's projections of the states", "program": "our DFT code", "known_error": "In our tests on eleven compounds of Cr to Ni, VASP's U, which acts on other orbitals than our DFT code's, gave the d states 1 to 9 points more of the valence edge, in one made the lowest empty state another band's, and moved the d states' centre up by up to 0.4 eV and the anion's p down by up to 0.6 in the five where those were compared, while another choice of orbitals often changes a share by 10 to 60% of itself."}, "notes": ["Our DFT code projects the states on free atoms' orbitals, made orthogonal by Löwdin's method, and our own script averages over energy, so counts and shares are approximate.", "A shell's centre is the mean energy of the middle 80% of its filled states, over all its element's atoms, and its marks are the means around their 10% and 90% points. Its count includes its share of the bonds, so a formally empty shell has one too.", "What a shell has below the lowest energy that is counted, as in the 2s bands of N, O and F, is left out, so its count can be short.", "Energies are from the valence-band top, and states are counted down to −12 eV. A shell may have gaps between its marks, so its centre is a mean and needn't be a level. Weight in a distant band can pull a mark far out, and the centre too.", "The U lowers the filled states of the shell that it acts on and raises the empty ones, so these figures depend on its size.", "The shares of the highest filled and the lowest empty state are means over any states that are degenerate with them. Those within 0.3 eV can differ, since a flatter band nearby can outweigh that state.", "The rest of the states lies in shells that aren't named, such as most elements' outer s, or in no orbital, as between the atoms. Most metals' empty p shells aren't projected on, so their neighbours' counts and shares take in part of that weight.", "The empty d shell of Sr is projected on for the shares, and not for the counts.", "The d shell of Sr is wide enough to take in part of the neighbours' states, so its weight in the filled states can be too high.", "The remaining notes are on the crystal's structure and ground state.", "r²SCAN+U can choose the wrong magnetic order, or give one to a crystal that really has none."], "caution": "The crystal's structure or ground state is in some doubt; see the notes after the results.", "structure": {"cell": {"a": 7.563, "b": 8.01, "c": 5.456, "beta": 133.59}, "sites": [["Sr", "4g", 0, 0.2493, 0], ["Co", "2c", 0, 0, 0.5], ["Ru", "2d", 0, 0.5, 0.5], ["O", "4h", 0, 0.2575, 0.5], ["O", "4i", 0.2135, 0, 0.4365], ["O", "4i", 0.2884, 0, 0.0131]], "relaxed_in": "r²SCAN+U (U = 2.3 eV on Co)", "starting_structure": "a calculated one from the Alexandria database"}, "values": {"filled_shells": {"Co 3d": {"electrons_per_atom": 6.8, "centre_eV": -5.36, "lower_mark_eV": -7.5, "upper_mark_eV": -1.9}, "Ru 4d": {"electrons_per_atom": 5.6, "centre_eV": -4.47, "lower_mark_eV": -6.6, "upper_mark_eV": -0.5}, "O 2p": {"electrons_per_atom": 5.1, "centre_eV": -3.05, "lower_mark_eV": -6.1, "upper_mark_eV": -1.0}}, "shares_within_0.3_eV_of_the_valence_band_top_percent": {"O 2p": 57, "Ru 4d": 38, "Sr 4d": 3, "the rest": 2}, "shares_within_0.3_eV_of_the_conduction_band_bottom_percent": {"Co 3d": 62, "O 2p": 22, "Ru 4d": 14, "Sr 4d": 1, "the rest": 1}, "shares_of_the_highest_filled_state_percent": {"O 2p": 59, "Ru 4d": 37, "Sr 4d": 2, "the rest": 2}, "shares_of_the_lowest_empty_state_percent": {"Co 3d": 65, "O 2p": 20, "Ru 4d": 13, "Sr 4d": 1, "the rest": 1}}, "ground_state": {"method": "r²SCAN+U", "program": "our DFT code", "energy_above_hull_meV_per_atom": 0, "magnetic_order": "antiferromagnetic", "kind_of_order_is_decided_in_this_method": false}, "notes_on_the_results": {"notes": ["The remaining notes are on the crystal's structure and ground state.", "The crystal's relaxation began in space group P2_1/c with 20 atoms in the primitive cell, and ended within 0.03 Å of the higher symmetry of space group C2/m.", "The electrons with a U may settle in several states, and this is the lowest that a search found in this cell.", "The crystal has moments on Ru, which has no U, and in our tests on such compounds the gap in r²SCAN+U was typically a third of HSE06's.", "The ground state leaves out spin–orbit coupling, which is strong on Ru, and can change or remove the moments, and with them the order and any gap."]}, "run_times": {"this_property": ["Our DFT code, r²SCAN+U single point with density of states, 2 runs (20 atoms, 100 k-points, 800-point k-mesh for the density of states, spin-polarised): 3.0 to 4.1 min each on 16 vCPUs (AMD EPYC).", "Of these, the runs added for the analysis of the shells (methods run: r²SCAN+U) used 47 vCPU-minutes.", "Of these, the runs added for the analysis of the band edges (methods run: r²SCAN+U) used 66 vCPU-minutes.", "A calculation may also rest on runs that weren't added for it."]}}